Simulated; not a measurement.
{"series": "The slip by 1/2[1 -1 1] on (1 1 0) in B2 crystals", "what_changes": "the crystal", "about": "These values are gathered from the members' own records, and the series may have further members that aren't given here. A pair of members is compared in the methods that have both. The methods disagree on it if two put it in opposite orders, each by more than any stated margin, and it's otherwise too close to tell if one is within that margin. Signs are counted likewise. A percentage is null where the mean size is within the margin. Agreement between methods doesn't show that they're right.", "quantities": [{"quantity": "the highest energy on the straight path, in mJ/m²", "methods_and_checks": [{"for": ["FeAl", "CoAl", "NiAl", "NiGa", "CuBe", "CuZn", "CuPd", "RuAl", "RuSi", "RuTi", "RuGa", "RhAl", "IrAl"], "about": "r²SCAN relaxed a member in the DFT code, with plane waves and PAW, and any other functional is a single point on that structure, scaled to its own volume but for HSE06 and TASK. The energy of slip hasn't been checked against measurements."}, {"for": ["CoFe"], "about": "The energy of slip hasn't been checked against measurements."}], "members": [{"member": "FeAl", "r2SCAN": 806.0, "PBEsol": 854.0, "RPBE": 756.0, "LDA": 897.0}, {"member": "CoAl", "r2SCAN": 1637.0, "PBEsol": 1424.0, "RPBE": 1276.0, "LDA": 1486.0}, {"member": "CoFe"}, {"member": "NiAl", "r2SCAN": 941.0, "PBEsol": 889.0, "RPBE": 778.0, "LDA": 931.0}, {"member": "NiGa", "r2SCAN": 555.0, "PBEsol": 522.0, "RPBE": 423.0, "LDA": 558.0}, {"member": "CuBe", "r2SCAN": 781.0, "PBEsol": 762.0, "RPBE": 681.0, "LDA": 794.0}, {"member": "CuZn", "r2SCAN": 462.0, "PBEsol": 440.0, "RPBE": 352.0, "LDA": 458.0}, {"member": "CuPd", "r2SCAN": 454.0, "PBEsol": 484.0, "RPBE": 388.0, "LDA": 503.0}, {"member": "RuAl", "note": "r²SCAN gave atoms moments of up to 0.28 μB, though the host isn't a magnet. It tends to overstate metals' magnetism.", "r2SCAN": 1125.0, "PBEsol": 1110.0, "RPBE": 998.0, "LDA": 1151.0}, {"member": "RuSi", "note": "The straight path is highest at its end, so no barrier holds the fault there. Before that it peaks near 0.4 of the vector, at about 1063 mJ/m² in r²SCAN, and dips.", "r2SCAN": 1467.0, "PBEsol": 1527.0, "RPBE": 1343.0, "LDA": 1568.0}, {"member": "RuTi", "r2SCAN": 1914.0, "PBEsol": 1821.0, "RPBE": 1648.0, "LDA": 1849.0}, {"member": "RuGa", "note": "For 1 of the structures r²SCAN's search found a state with moments on most atoms of an element, of up to 0.2 μB, and up to 0.0 meV an atom lower. The host isn't a magnet, so that was taken as the functional's error, and the state without spin is given. Other structures kept more local moments, so their energies may be too low against these. r²SCAN gave atoms moments of up to 0.29 μB, though the host isn't a magnet. It tends to overstate metals' magnetism.", "r2SCAN": 845.0, "PBEsol": 832.0, "RPBE": 702.0, "LDA": 858.0}, {"member": "RhAl", "r2SCAN": 1314.0, "PBEsol": 1274.0, "RPBE": 1131.0, "LDA": 1322.0}, {"member": "IrAl", "r2SCAN": 1445.0, "PBEsol": 1364.0, "RPBE": 1231.0, "LDA": 1401.0}]}, {"quantity": "the highest energy on the path that relaxes sideways, in mJ/m²", "methods_and_checks": ["r²SCAN relaxed a member in the DFT code, with plane waves and PAW, and any other functional is a single point on that structure, scaled to its own volume but for HSE06 and TASK. The energy of slip hasn't been checked against measurements."], "members": [{"member": "FeAl", "r2SCAN": 781.0, "PBEsol": 838.0, "RPBE": 744.0, "LDA": 883.0}, {"member": "CoAl", "r2SCAN": 1493.0, "PBEsol": 1276.0, "RPBE": 1139.0, "LDA": 1321.0}, {"member": "NiAl", "r2SCAN": 811.0, "PBEsol": 755.0, "RPBE": 659.0, "LDA": 782.0}, {"member": "CuBe", "r2SCAN": 755.0, "PBEsol": 733.0, "RPBE": 652.0, "LDA": 761.0}, {"member": "CuPd", "r2SCAN": 443.0, "PBEsol": 474.0, "RPBE": 379.0, "LDA": 493.0}, {"member": "RuAl", "note": "r²SCAN gave atoms moments of up to 0.28 μB, though the host isn't a magnet. It tends to overstate metals' magnetism.", "r2SCAN": 1005.0, "PBEsol": 1005.0, "RPBE": 894.0, "LDA": 1030.0}, {"member": "RuTi", "r2SCAN": 1713.0, "PBEsol": 1646.0, "RPBE": 1468.0, "LDA": 1665.0}, {"member": "RuGa", "note": "For 1 of the structures r²SCAN's search found a state with moments on most atoms of an element, of up to 0.2 μB, and up to 0.0 meV an atom lower. The host isn't a magnet, so that was taken as the functional's error, and the state without spin is given. Other structures kept more local moments, so their energies may be too low against these. r²SCAN gave atoms moments of up to 0.29 μB, though the host isn't a magnet. It tends to overstate metals' magnetism.", "r2SCAN": 672.0, "PBEsol": 702.0, "RPBE": 578.0, "LDA": 708.0}], "agreement": {"margin": 5.0, "all methods": {"on_each_member's_sign": {"agree": 8, "disagree": 0}, "on_each_pair's_order": {"agree": 27, "disagree": 1}}, "PBEsol against r2SCAN": {"on_each_member's_sign": {"agree": 8, "disagree": 0}, "on_each_pair's_order": {"agree": 27, "disagree": 1}, "mean_difference": -30.5, "mean_absolute_difference_as_percent_of_the_mean_size": 6.3, "mean_absolute_difference_in_changes_between_members_as_percent_of_their_mean_size": 19.5}, "RPBE against r2SCAN": {"on_each_member's_sign": {"agree": 8, "disagree": 0}, "on_each_pair's_order": {"agree": 27, "disagree": 1}, "mean_difference": -145.0, "mean_absolute_difference_as_percent_of_the_mean_size": 15.1, "mean_absolute_difference_in_changes_between_members_as_percent_of_their_mean_size": 24.0}, "LDA against r2SCAN": {"on_each_member's_sign": {"agree": 8, "disagree": 0}, "on_each_pair's_order": {"agree": 27, "disagree": 1}, "mean_difference": -3.75, "mean_absolute_difference_as_percent_of_the_mean_size": 6.1, "mean_absolute_difference_in_changes_between_members_as_percent_of_their_mean_size": 19.0}}}]}